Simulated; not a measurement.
{"formula": "Sr3CuPtO6", "space_group": "C2/c", "property": "magnetic ground state among collinear orders", "method": {"name": "r²SCAN", "program": "dft", "known_error": "On insulators without a U in our tests, it told rightly whether a magnet has a net moment or is an antiferromagnet in 124 of 135, missed measured ordered moments by 0.4 μB on average, and gave an order to 9 of 22 that really have none. Its competing phases and elements may have used one too. Put on one zero, their energies agreed within 0.13 meV per atom in nine of ten, but about one magnetic run in fifty ended in another state."}, "notes": ["The moments are spins alone, and a site's is that within a sphere whose radius is about 0.4 of its atom's shortest bond.", "A label such as O1 counts that element's sites, in the structure's order.", "The values with spin–orbit coupling rest on a further run, with no atom moved and the spins started along c. All the others leave it out."], "caution": "Some of these results are doubtful; see the notes after them.", "structure": {"cell": {"a": 9.344, "b": 9.744, "c": 6.687, "beta": 91.55}, "sites": [["Sr", "4e", 0, 0.1008, 0.25], ["Sr", "8f", 0.1855, 0.426, 0.3768], ["Cu", "4e", 0, 0.6943, 0.25], ["Pt", "4c", 0.25, 0.25, 0], ["O", "8f", 0.0557, 0.3382, 0.0358], ["O", "8f", 0.146, 0.072, 0.9288], ["O", "8f", 0.2091, 0.3134, 0.7151]], "relaxed_in": "r²SCAN", "starting_structure": "a measured one from the Crystallography Open Database"}, "values": {"magnetic_order": "antiferromagnetic", "kind_of_order_is_decided_in_this_method": true, "net_moment_μB_per_formula_unit": 0.0, "site_moments_μB": {"Cu": [0.63, -0.63], "O1": [0.09, -0.09], "O3": [0.09, -0.09]}, "with_spin_orbit": {"sizes_of_spin_moments_μB": {"Cu": 0.62}}, "without_it_on_the_same_k_points": {"sizes_of_spin_moments_μB": {"Cu": 0.63}}, "list_of_orders": [{"order": "the ground state's order (spins opposed in half of the Cu–Cu pairs at 5.05 Å, all at 5.77 Å and half at 6.75 Å)", "energy_meV_per_magnetic_atom": -6.8}, {"order": "spins opposed in none of the Cu–Cu pairs at 5.05 Å, all at 5.77 Å and all at 6.75 Å", "energy_meV_per_magnetic_atom": -6.4}, {"order": "spins opposed in all of the Cu–Cu pairs at 5.05 Å, all at 5.77 Å and none at 6.75 Å", "energy_meV_per_magnetic_atom": -6.2}, {"order": "spins opposed in half of the Cu–Cu pairs at 5.05 Å, half at 5.77 Å and all at 6.75 Å", "energy_meV_per_magnetic_atom": -3.5}, {"order": "parallel spins", "energy_meV_per_magnetic_atom": 0}]}, "ground_state": {"method": "r²SCAN", "program": "dft", "energy_above_hull_meV_per_atom": 0}, "notes_on_the_results": {"notes": ["By their coarse meshes of k-points, the list's energies can be several meV off.", "Spins are opposed in half of the Cu–Cu pairs at 5.05 Å and in all at 5.77 Å. The spins form alternating (111) layers, 4.7 Å apart.", "This is the lowest state found from 11 collinear starts. The list's distances and energies, per Cu, are from rougher runs with fewer k-points, on the structure relaxed from parallel spins. With the full k-points, and relaxed only where that promised a gain, this state lies 6.8 meV per Cu below parallel spins. Relaxing this order promised next to no gain, so its structure is the one to which the parallel start relaxed. The list leaves out further states, from −3.4 up.", "Without a U, the gap in r²SCAN of a compound with moments on an open d shell can be several times too narrow."]}}